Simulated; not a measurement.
{"formula": "ZrTi2AuN", "space_group": "P4/mmm", "property": "Bader charges", "method": {"name": "r²SCAN, with Bader's analysis of the density", "program": "our DFT code", "known_error": "In our tests on over 100 crystals, our DFT code's and VASP's mean charges of an element differed by 0.01 e in the median, and by about 0.3 e at most, in perchlorates, where our DFT code's match a calculation with all the electrons."}, "notes": ["A Bader charge is not an oxidation state: in a salt it's usually smaller, and in an alloy it also counts how the atoms share the space.", "Our own script averages the atoms' charges, and gives any maximum of the density on a bond between two like atoms of a non-metal or metalloid to those atoms.", "Electrons between the atoms, as in an electride, count as an atom's unless the density has a maximum there.", "The values leave out spin–orbit coupling.", "The remaining notes are on the crystal's structure and ground state.", "r²SCAN can give a metal moments that are too large, or that the real one lacks, and can choose the wrong order."], "structure": {"cell": {"a": 4.128, "c": 4.468}, "sites": [["Zr", "1a", 0, 0, 0], ["Ti", "2e", 0, 0.5, 0.5], ["Au", "1c", 0.5, 0.5, 0], ["N", "1b", 0, 0, 0.5]], "relaxed_in": "r²SCAN", "starting_structure": "a calculated one from the Alexandria database"}, "values": {"mean_charges_e": {"Zr": 1.69, "Ti": 1.36, "Au": -2.38, "N": -2.04}, "mean_basin_volumes_Å3": {"Zr": 13.2, "Ti": 10.9, "Au": 29.3, "N": 11.7}}, "ground_state": {"method": "r²SCAN", "program": "our DFT code", "energy_above_hull_meV_per_atom": 26, "magnetic_order": "antiferromagnetic"}, "run_times": {"this_property": ["Our DFT code, r²SCAN single point with Bader charges (10 atoms, 576 k-points, spin-polarised): 48 s on 4 vCPUs (AMD EPYC)."]}}